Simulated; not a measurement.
{"property": "XPS core-level shifts at a defect", "host": "monoclinic ZrO₂", "formula": "ZrO2", "space_group": "P2_1/c", "defect": "N on a site of O next to a vacancy of O", "symbol": "N_O–v_O(+1)", "charge": 1, "series": ["Core-level shifts of N in monoclinic ZrO₂", "Core-level shifts of the host's atoms around a guest on a site of O next to a vacancy of O in monoclinic ZrO₂"], "method": "Every value is calculated by DFT, and not measured, in the plane-wave PAW program VASP 6.6.1. The cell has 144 sites, on a lattice from r²SCAN in our DFT code, with one mean-value k-point, a cutoff of 410 eV and the PAW files N, O and Zr_sv. The start is the lowest state of this charge in an earlier search of many sites, shapes and spins, in r²SCAN and HSE06. Its relaxation is in the meta-GGA r²SCAN, as a closed shell. That state's bonds, charges and core levels are used to choose at most three atoms, within 5.5 Å of the defect. On that structure, r²SCAN, the screened hybrid HSE06 and the GGA PBEsol give each one's binding energy as the difference of two total energies (ΔSCF), without and with a whole core hole. Its electron leaves the cell, the valence electrons relax, and the atoms and the other core electrons are held. The hole has no spin, and there is no spin–orbit coupling. Such an energy holds a constant of the PAW file, so only its shift is given, from a reference in the same supercell. Our own code aligns each cell with the perfect one by its far atoms' core levels, and takes out the potential of a charged defect's images, as Kumagai and Oba's point charges (Phys. Rev. B 89, 195205) in the crystal's calculated static permittivity. Bader charges are from critic2, with the smooth valence density summed in the whole density's basins, so they can differ from all-electron ones. The warm-ups start from neutral atoms' density, which in a charged cell draws a harmless warning from VASP's mixer (BRMIX).", "definitions": "A positive shift is to a higher binding energy. It's that between two peaks of one sample, with one Fermi level, in the limit of few defects. A defect that moves the Fermi level also moves all the peaks together, which isn't counted. A charged defect's own potential is counted, with no screening by free carriers or by a nearby defect of the other sign. The initial-state part is from the Kohn–Sham core level in the ground state, and the screening part is the rest, which is negative where the electrons screen the hole better than at the reference. The final state is the one that an SCF with a closed shell reached, and there are no satellites, widths or intensities. Few atoms lie beside a dilute defect, so a shift doesn't show that its peak could be seen. A small v is a vacancy.", "lab_check": "This method missed its lab check, whose mark was a mean miss of 25%. On 36 shifts of a host's atom with one or two known bonds changed, r²SCAN's mean miss was 0.63 eV, or 56% of the measured shifts' mean size (59% in HSE06 and 52% in PBEsol). Of the 34 that were measured at 0.3 eV or more, it gave 33 the right sign and 1 almost no shift, but it gave the smaller shift of Si–H in silicon the wrong sign. All are lines of O, C, Si, Ge or As, so no metal's line was checked, and none was measured at a lone defect in a bulk crystal. They are of the same bond at a surface, at an interface or in a film, where its strain, screening and charge differ. Our shift was too large in 13 of the 14 where our defect was charged (mostly O–H), and too small in 15 of the 22 where it was neutral. On 6 shifts between two forms of a guest, mostly in heavily doped or implanted samples, r²SCAN's mean miss was 2.55 eV (89%), with every sign right. Most of that miss is from two shifts in SiO₂ between forms of opposite charge, which it made about 2.5 times too large.", "known_error": "In our tests in r²SCAN, a cell about twice as large moved 35 shifts at 16 charged defects by a mean 0.02 eV (1.5% of their mean size) and at most 0.08, and 12 shifts at 6 neutral ones by a mean 0.04 eV (6%) and at most 0.15, at a deep defect in silicon. A cutoff of 600 eV with harder PAW files for the light elements moved 20 shifts by a mean 0.01 eV (0.7%). Like atoms' core levels in the perfect cells differ by up to 0.04 eV, and mostly by under 0.01, so a shift of under 0.1 eV means little. Searching 61 defects again, with three times the random moves, found a lower state at 7 of their 183 stable charges (4%).", "lines": [{"line": "N 1s", "atom": "N1", "which": "the defect's own N", "neighbours_in_r²SCAN": "4 Zr at 2.08 to 2.30 Å and 1 O at 2.67 Å", "Bader_charge_in_r²SCAN_e": -1.73, "against": "the line of N_O(-1) in the same crystal", "shift_eV": {"r²SCAN": 0.81, "HSE06": 0.84, "PBEsol": 0.75}, "agreement_between_methods": "The three methods agree on the sign. They span 0.09 eV, or 11% of their mean size.", "parts_in_r²SCAN_eV": {"initial_state": 0.85, "screening": -0.04}, "alignment_and_images_included_in_r²SCAN_eV": 0.28, "reference_sites_in_r²SCAN": [{"neighbours": "4 Zr at 2.11 to 2.19 Å and 4 O at 2.59 to 2.72 Å", "Bader_charge_e": -1.68}]}, {"line": "Zr 3d", "atom": "Zr2", "which": "the Zr whose bonds the defect changes most, or one of several such, which is on or near a site of its own, 2.1 Å from the nearest part of the defect", "neighbours_in_r²SCAN": "5 O at 2.06 to 2.27 Å and 1 N at 2.08 Å", "Bader_charge_in_r²SCAN_e": 2.56, "against": "the line of Zr in the perfect crystal", "shift_eV": {"r²SCAN": -0.3, "HSE06": -0.31, "PBEsol": -0.26}, "agreement_between_methods": "The three methods agree on the sign. They span 0.05 eV, or 17% of their mean size.", "parts_in_r²SCAN_eV": {"initial_state": -0.19, "screening": -0.11}, "alignment_and_images_included_in_r²SCAN_eV": 0.13, "reference_sites_in_r²SCAN": [{"neighbours": "7 O at 2.05 to 2.27 Å", "Bader_charge_e": 2.66}]}, {"line": "O 1s", "atom": "O18", "which": "of the O at and around the defect, the one with the largest initial-state shift, which is on or near a site of its own, 4.1 Å from the nearest part of the defect", "neighbours_in_r²SCAN": "4 Zr at 2.04 to 2.32 Å", "Bader_charge_in_r²SCAN_e": -1.33, "against": "the line of O on the same kind of site in the perfect crystal", "shift_eV": {"r²SCAN": 0.51, "HSE06": 0.52, "PBEsol": 0.49}, "shift_from_the_mean_line_of_all_its_sites_eV": {"r²SCAN": 0.73, "HSE06": 0.77, "PBEsol": 0.71}, "agreement_between_methods": "The three methods agree on the sign. They span 0.03 eV, or 6% of their mean size.", "parts_in_r²SCAN_eV": {"initial_state": 0.5, "screening": 0.01}, "alignment_and_images_included_in_r²SCAN_eV": 0.12, "reference_sites_in_r²SCAN": [{"is_this_atom's": true, "share": 0.5, "neighbours": "4 Zr at 2.15 to 2.27 Å", "Bader_charge_e": -1.36, "shift_from_the_mean_eV": 0.22}, {"share": 0.5, "neighbours": "3 Zr at 2.05 to 2.16 Å", "Bader_charge_e": -1.3, "shift_from_the_mean_eV": -0.22}]}], "structure_in_r²SCAN": {"shape": "One N lies 0.36 Å from a 4-fold site of O, with 4 Zr at 2.08 to 2.30 Å and 1 O at 2.67 Å. A 3-fold site of O is empty, 2.19 Å from the N. The empty site of O is of kind 2 of 2, which has 3 Zr at 2.05 to 2.16 Å in the perfect crystal. The site of O that holds N is of kind 1 of 2, which has 4 Zr at 2.15 to 2.27 Å in the perfect crystal.", "largest_force_eV_per_Å": 0.03, "triplet_above_the_closed_shell_at_this_structure_and_k_point_eV": 3.78, "nearest_and_most_shifted_atoms": {"columns": "atom, x, y and z (Å from the defect's middle), Bader charge (e), and initial-state shift (eV; N 1s, O 1s and Zr 3d) from its own site in the perfect crystal, or for one of the defect's own atoms from its reference", "rows": ["N1 0.995 0.219 0.401 -1.73 +0.85", "Zr2 -0.191 -0.943 1.649 +2.56 -0.19", "Zr3 0.325 1.441 -1.193 +2.57 -0.09", "Zr4 2.347 -1.265 -0.672 +2.64 +0.10", "Zr5 -2.920 -1.406 -0.728 +2.60 +0.33", "Zr6 1.947 1.711 1.877 +2.63 +0.23", "O7 -1.944 -1.897 1.072 -1.32 +0.40", "O8 -0.666 0.440 -2.794 -1.33 +0.36", "O9 0.897 2.879 0.267 -1.35 +0.17", "O10 -1.556 2.275 -1.299 -1.32 +0.27", "O11 1.821 0.207 -2.184 -1.36 +0.09", "O12 0.823 -2.498 0.340 -1.36 +0.08", "O13 -1.503 -2.684 -1.446 -1.31 +0.29", "O14 -1.449 0.595 2.208 -1.31 +0.16", "O15 0.908 0.161 3.187 -1.35 +0.24", "O16 -3.411 0.129 -2.080 -1.36 +0.30", "O17 1.324 2.869 -2.362 -1.35 +0.43", "O18 -4.337 -2.468 0.283 -1.33 +0.50", "O19 -3.912 -2.406 -2.333 -1.35 +0.36", "Zr20 -3.128 -3.480 1.927 +2.67 +0.39"]}, "references": {"N_O(-1)": "One N lies on a 4-fold site of O, with 4 Zr at 2.11 to 2.19 Å and 4 O at 2.59 to 2.72 Å. The site of O that holds N is of kind 1 of 2, which has 4 Zr at 2.15 to 2.27 Å in the perfect crystal."}, "primitive_cell_Å": ["5.1534 0.0000 -0.0098", "0.0000 5.2249 0.0000", "-0.8617 0.0000 5.2606"], "supercell_matrix": [[-1, -2, -1], [1, -2, 1], [-2, 1, 1]], "nearest_image_Å": 12.5}, "run_times": ["r²SCAN relaxation in VASP, with core levels and a triplet's single point, 2 runs (143 to 144 atoms): 720 to 1,009 s each on 16 vCPUs (Intel Xeon).", "r²SCAN relaxation of the perfect cell in VASP, with core levels and Bader charges (144 atoms): 405 s on 16 vCPUs (AMD EPYC).", "r²SCAN single point in VASP, and its Bader charges in critic2, 3 runs (143 to 144 atoms): 221 to 312 s each on 16 vCPUs (AMD EPYC).", "r²SCAN single points without a core hole and with each, in VASP, from a semilocal warm-up, 4 runs (143 to 144 atoms): 501 to 1,252 s each on 16 vCPUs (AMD EPYC).", "HSE06 single point without a core hole, in VASP, from a semilocal warm-up, 3 runs (143 to 144 atoms): 631 to 1,479 s each on 16 vCPUs (AMD EPYC, Intel Xeon).", "HSE06 single point with a core hole, in VASP, from a semilocal warm-up, 7 runs (143 to 144 atoms): 850 to 1,473 s each on 16 vCPUs (AMD EPYC).", "PBEsol single points without a core hole and with each, in VASP, from a semilocal warm-up, 4 runs (143 to 144 atoms): 239 to 523 s each on 16 vCPUs (AMD EPYC).", "PBEsol single point without a core hole, in VASP, from a semilocal warm-up (144 atoms): 140 s on 16 vCPUs (AMD EPYC)."]}